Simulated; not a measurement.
{"material": "amorphous Zr₆₇Y₂₆Si₇ oxynitride with 36% N", "family": "amorphous high-κ oxides", "design": {"base": "Zr", "second": "Y", "second_percent": 26, "third": "Si", "third_percent": 7, "fourth": null, "fourth_percent": 0, "nitrogen": 36}, "nominal_atomic_percent": {"N": 22.07, "O": 39.24, "Si": 2.71, "Y": 10.06, "Zr": 25.92}, "method": "One cell of this glass, which learned potentials quenched from the melt and DFT then relaxed. One cell's values scatter about the glass's. Springs kept the hot anions from pairing. So fast a quench leaves more disorder than a real glass has, and the composition may really crystallise or unmix. VASP then calculated the cells in r²SCAN+rVV10 at one k-point, without spin. A cell counts as relaxed if no force is over 0.15 eV/Å. A learned potential proposes how the ions follow a strain or a field, and directions in which it slides are pinned. That can leave one cell's modulus a fifth too high. The moduli are Voigt's averages, an upper bound. Neighbours are counted within 1.32 times the cation's usual distance to its three nearest anions, and their means are over the cations. The mean bond length averages each kind of bond's median. The formation energy is from the elements' crystals and molecules, whose runs had their own cutoff and k-meshes, with no correction. The electrons' responses are plain r²SCAN's. The spectrum is of independent electrons on a finer mesh, with the empty bands raised by HSE06's shift. Tauc's line is fitted where α is 30,000 to 200,000 per cm, and no gap is given where it ends well below the cells' lowest transitions. The index is at 633 nm, from ε∞ in a finite field, with that spectrum's dispersion.", "check_against_measurements": {"summary": "Against measurements on dense films and bulk glasses of oxides and oxynitrides, this method's mean error, and its root-mean-square error in a change, were: density 1% low and 5% (45 cases); Young's modulus 18% low and 21% (29 cases); index 1% high and 3% (34 cases); dielectric constant κ 3% low and 37% (76 cases); Tauc gap 13% low and 23% (31 cases, and 1 with no value). Over amorphous materials of all sorts, they were 1% high and 2% for 50 bond lengths, and 1% high and 13% for 53 coordination numbers. No formation energy or thermal conductivity was compared.", "properties": {"density": {"bar": "met", "least_change_taken_as_resolved": "12%"}, "Young's modulus": {"bar": "missed, with an error in a change of 21% (23% among films), against a bar of 11% and 64% for predicting no change", "least_change_taken_as_resolved": "26%"}, "refractive index": {"bar": "missed, with an error in a change of 4.1% among films, against a bar of 3.5% and 19% for predicting no change", "least_change_taken_as_resolved": "7%"}, "dielectric constant κ": {"bar": "missed, with an error in a change of 37% (45% among films), against a bar of 15% and 90% for predicting no change", "least_change_taken_as_resolved": "57%"}, "Tauc gap": {"bar": "missed, with an error in a change of 23%, against a bar of 9% and 39% for predicting no change", "least_change_taken_as_resolved": "26%"}, "mean bond length": {"bar": "missed, with an error in a change of 2.7% among films, against a bar of 2% and 22% for predicting no change", "least_change_taken_as_resolved": "4%"}, "mean coordination number": {"bar": "missed, with an error in a change of 13% (15% among films), against a bar of 10% and 69% for predicting no change", "least_change_taken_as_resolved": "17%"}}}, "known_limit": "In the comparison with measurements, five of nine films with much La or Zr had a calculated κ of 1.6 to 1.8 times the measured one, though two of LaLuO₃ had a third too little. So a rise in κ that comes from adding either may not be real.", "atoms_in_the_cell": {"N": 22, "O": 38, "Si": 2, "Y": 10, "Zr": 26}, "density_g_per_cm3": 5.207, "youngs_modulus_gpa": 121.122, "mean_coordination": 5.842, "mean_bond_length_angstrom": 2.187, "formation_energy_ev_per_atom": -2.881, "static_dielectric_constant": 22.488, "refractive_index": 2.366, "tauc_gap_ev": 3.285, "bulk_modulus_gpa": 111.722, "shear_modulus_gpa": 45.903, "electronic_dielectric_constant": 5.264, "hse06_gap_between_levels_at_gamma_ev": 3.502, "failures": [], "structure_from_the_learned_potential": {"cubic_cell_side_angstrom": 11.037, "positions_angstrom": {"N": [[9.783, 5.701, 9.093], [5.8, 1.632, 5.093], [10.438, 8.569, 9.048], [1.987, 5.185, 3.135], [3.486, 9.859, 5.077], [3.089, 2.156, 3.931], [8.312, 0.323, 8.408], [8.419, 10.248, 3.122], [2.259, 4.845, 0.337], [10.462, 1.528, 4.009], [8.523, 2.335, 6.087], [8.258, 2.384, 2.54], [5.037, 7.83, 5.955], [5.141, 10.633, 7.125], [10.326, 4.644, 3.297], [7.267, 5.138, 7.248], [2.91, 2.147, 10.626], [4.412, 6.247, 3.103], [10.347, 5.031, 6.221], [1.011, 7.372, 5.943], [7.811, 3.152, 9.818], [2.847, 8.907, 7.568]], "O": [[1.451, 6.618, 8.695], [0.191, 10.782, 1.586], [10.866, 7.376, 3.421], [10.659, 9.955, 6.594], [0.538, 9.784, 3.937], [5.55, 9.152, 2.769], [9.418, 8.129, 1.293], [7.15, 4.026, 4.234], [1.613, 10.732, 9.591], [0.682, 3.746, 8.828], [10.903, 3.281, 0.103], [4.025, 9.275, 10.127], [3.187, 1.746, 7.296], [2.167, 4.639, 5.89], [5.593, 0.51, 10.288], [6.776, 6.191, 10.463], [0.061, 2.135, 7.201], [4.794, 4.031, 10.907], [10.548, 5.703, 0.827], [1.492, 0.541, 5.549], [5.397, 1.127, 1.847], [4.903, 3.604, 2.571], [1.438, 7.948, 0.37], [8.058, 7.458, 3.602], [6.108, 2.436, 7.76], [5.111, 6.625, 8.393], [4.701, 4.72, 5.838], [3.291, 4.269, 8.726], [1.329, 2.191, 1.933], [4.428, 6.945, 0.452], [6.714, 8.957, 0.291], [9.105, 1.071, 0.288], [7.345, 8.249, 8.682], [2.499, 8.261, 2.754], [2.921, 0.142, 1.871], [8.307, 10.427, 5.94], [8.811, 7.752, 6.587], [7.874, 5.303, 1.61]], "Si": [[3.248, 3.805, 10.346], [4.271, 9.281, 6.583]], "Y": [[0.788, 1.248, 10.915], [8.786, 7.249, 10.321], [3.818, 0.33, 9.009], [5.741, 5.388, 1.398], [3.208, 6.392, 7.226], [8.847, 3.583, 0.599], [9.403, 3.687, 7.893], [9.475, 8.889, 4.744], [4.765, 10.246, 0.955], [6.097, 4.408, 9.133]], "Zr": [[6.908, 0.719, 6.754], [10.547, 6.745, 7.442], [1.535, 9.402, 5.909], [0.754, 4.119, 1.866], [6.331, 2.249, 3.231], [9.416, 0.69, 2.305], [0.541, 8.8, 2.07], [9.116, 3.285, 4.285], [3.653, 4.413, 4.115], [4.32, 8.158, 3.934], [7.496, 1.162, 10.025], [0.614, 5.695, 4.782], [3.828, 0.933, 5.511], [1.815, 3.192, 7.314], [3.557, 2.06, 1.691], [1.384, 0.739, 3.505], [0.543, 5.29, 10.042], [10.151, 0.916, 5.993], [6.772, 7.044, 7.038], [1.496, 8.748, 9.435], [2.828, 6.543, 1.647], [5.511, 7.839, 10.004], [9.371, 6.28, 2.481], [7.517, 8.816, 2.192], [8.99, 9.522, 7.913], [6.421, 3.655, 6.094]]}}, "structure_relaxed_by_dft": {"cubic_cell_side_angstrom": 11.052, "positions_angstrom": {"N": [[9.802, 5.706, 9.128], [5.793, 1.644, 5.11], [10.461, 8.588, 9.054], [1.996, 5.188, 3.139], [3.479, 9.881, 5.086], [3.073, 2.163, 3.954], [8.326, 0.34, 8.408], [8.432, 10.259, 3.132], [2.271, 4.842, 0.341], [10.473, 1.519, 3.995], [8.551, 2.336, 6.084], [8.256, 2.373, 2.532], [5.027, 7.847, 5.973], [5.141, 10.662, 7.132], [10.338, 4.64, 3.319], [7.302, 5.14, 7.253], [2.93, 2.152, 10.639], [4.418, 6.251, 3.114], [10.383, 5.068, 6.26], [1.018, 7.386, 5.971], [7.84, 3.17, 9.808], [2.857, 8.912, 7.579]], "O": [[1.454, 6.626, 8.723], [0.203, 10.805, 1.594], [10.872, 7.382, 3.443], [10.66, 9.972, 6.587], [0.551, 9.781, 3.941], [5.557, 9.153, 2.77], [9.427, 8.13, 1.299], [7.142, 4.013, 4.229], [1.63, 10.741, 9.622], [0.689, 3.723, 8.878], [10.915, 3.279, 0.137], [4.023, 9.276, 10.147], [3.159, 1.738, 7.309], [2.178, 4.658, 5.887], [5.602, 0.492, 10.294], [6.784, 6.204, 10.477], [0.081, 2.191, 7.157], [4.81, 4.058, 10.906], [10.586, 5.713, 0.854], [1.468, 0.536, 5.551], [5.399, 1.116, 1.841], [4.89, 3.597, 2.564], [1.446, 7.956, 0.377], [8.065, 7.472, 3.609], [6.126, 2.452, 7.763], [5.133, 6.632, 8.398], [4.709, 4.744, 5.855], [3.289, 4.276, 8.735], [1.361, 2.203, 1.929], [4.446, 6.965, 0.461], [6.725, 8.966, 0.293], [9.099, 1.067, 0.273], [7.352, 8.259, 8.69], [2.505, 8.271, 2.752], [2.922, 0.142, 1.885], [8.3, 10.434, 5.96], [8.828, 7.762, 6.599], [7.89, 5.31, 1.599]], "Si": [[3.257, 3.816, 10.36], [4.269, 9.304, 6.588]], "Y": [[0.803, 1.257, 10.931], [8.799, 7.257, 10.339], [3.827, 0.327, 9.022], [5.752, 5.388, 1.403], [3.218, 6.421, 7.235], [8.854, 3.58, 0.594], [9.419, 3.702, 7.897], [9.467, 8.905, 4.755], [4.758, 10.248, 0.971], [6.109, 4.427, 9.135]], "Zr": [[6.917, 0.718, 6.742], [10.577, 6.762, 7.471], [1.525, 9.418, 5.921], [0.745, 4.129, 1.882], [6.327, 2.237, 3.235], [9.425, 0.678, 2.29], [0.533, 8.811, 2.082], [9.11, 3.272, 4.273], [3.646, 4.405, 4.128], [4.318, 8.158, 3.936], [7.498, 1.175, 10.022], [0.612, 5.716, 4.792], [3.822, 0.928, 5.533], [1.836, 3.231, 7.338], [3.56, 2.065, 1.686], [1.388, 0.743, 3.5], [0.544, 5.282, 10.072], [10.205, 0.923, 6.0], [6.785, 7.051, 7.032], [1.523, 8.758, 9.462], [2.835, 6.561, 1.622], [5.532, 7.852, 10.011], [9.383, 6.28, 2.487], [7.525, 8.82, 2.193], [8.993, 9.538, 7.93], [6.416, 3.675, 6.103]]}}, "run_times": ["melt and quench on the learned potential PET-MAD-S 1.6 (with VASP's single points, to correct its pressure), 6 runs (98 to 101 atoms): 3,430 to 10,689 s each on 4 vCPUs (AMD EPYC, Intel Xeon).", "r²SCAN+rVV10 relaxation in VASP, 6 runs (98 to 101 atoms): 411 to 805 s each on 16 vCPUs (AMD EPYC, Intel Xeon).", "r²SCAN response to a field in VASP, 4 runs (98 to 101 atoms): 1,677 to 2,400 s each on 16 vCPUs (AMD EPYC, Intel Xeon).", "r²SCAN+rVV10 force constants in VASP, 4 runs (98 to 101 atoms): 507 to 832 s each on 16 vCPUs (AMD EPYC, Intel Xeon).", "r²SCAN+rVV10 elastic constants in VASP, 6 runs (98 to 101 atoms): 673 to 1,143 s each on 16 vCPUs (AMD EPYC, Intel Xeon).", "HSE06 levels in VASP, 4 runs (98 to 101 atoms): 284 to 356 s each on 16 vCPUs (AMD EPYC).", "r²SCAN optical spectrum in VASP, 4 runs (98 to 101 atoms): 607 to 1,827 s each on 16 vCPUs (AMD EPYC, Intel Xeon)."]}